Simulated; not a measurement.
{"formula": "NaCaLuH6", "space_group": "P-6", "property": "band gap under pressure", "method": {"name": "r²SCAN, from cells of slightly less and more volume with the shape and atoms relaxed, at 0 K", "program": "dft", "known_error": "In our tests of r²SCAN on nine mostly stiff crystals without moments, the gap's dE/d ln V was on average 1.0 eV from the measured one and its dE/dP 7 meV per GPa, though a soft crystal's error per GPa can be many times that."}, "notes": ["The remaining notes are on the crystal's structure and ground state.", "The gap in r²SCAN is typically 20 to 30% too narrow, by our tests."], "caution": "Some of these results are doubtful; see the notes after them.", "values": {"gap_slope_with_pressure_meV_per_GPa": 6.9, "gap_slope_with_log_volume_eV": -0.36, "least_direct_gap_slope_with_log_volume_eV": -0.35, "hydrostatic_bulk_modulus_GPa": 51.9}, "structure": {"cell": {"a": 5.748, "c": 3.382}, "sites": [["Na", "1a", 0, 0, 0], ["Ca", "1c", "1/3", "2/3", 0], ["Lu", "1f", "2/3", "1/3", 0.5], ["H", "3j", 0.4281, 0.1033, 0], ["H", "3k", 0.059, 0.6895, 0.5]], "relaxed_in": "r²SCAN", "starting_structure": "a calculated one, made by putting other elements into a structure from the Materials Project or the Crystallography Open Database and relaxing it with the learned potential PET-OMat"}, "ground_state": {"method": "r²SCAN", "program": "dft", "energy_above_hull_meV_per_atom": 0, "band_gap_eV": 3.6, "magnetic_order": "none"}, "notes_on_the_results": {"notes": ["With 2% less and more volume (steps of 0.02 in ln V), and the shape and atoms relaxed, the pressure changes by +1.08 and −1.00 GPa, which is a bulk modulus of 51.9 GPa. Each 1% of volume changes a by 0.37% and c by 0.26%.", "The r²SCAN gap changes by +7 meV when squeezed and by −8 meV when stretched, so dE/d ln V is −0.36 eV and dE/dP is 6.9 meV per GPa.", "The least direct gap changes by +6 meV when squeezed and by −8 meV when stretched, so its dE/d ln V is −0.35 eV and its dE/dP is 6.8 meV per GPa.", "A slope of under 1 eV in the volume is within the method's error, so even its sign is unsure."]}, "run_times": {"this_property": ["r²SCAN relaxation in a fixed cell, 5 runs (9 atoms, 539 k-points): from 6 s (1 step) to 14 s (4 steps) on 16 vCPUs, summing to 46 s.", "r²SCAN single point with band energies, 3 runs (9 atoms, 112 k-points, bands at 60 k-points): 12 s each on 4 vCPUs (Intel Xeon), summing to 36 s.", "Together these used 15 vCPU-minutes."]}}